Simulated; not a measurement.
{"reaction": "PtBr2 → PtBr + Br", "what": "Loss of Br from platinum dibromide as a radical, in the gas", "about": "Each species is calculated as one uncharged molecule in vacuum, in its lowest form found, whatever its form in a real solid, liquid or vapour. Molecules are chosen to fill series, and some have never been made.", "series": ["Loss of Br from MBr2 as a radical, in the gas", "Loss of X from PtX2 as a radical, in the gas", "Loss of Br from PtBrₙ as a radical, in the gas"], "method": {"program": "The DFT code, in Gaussian basis sets, with all electrons and scalar relativity (X2C).", "structures": "Shapes, conformers and spins were searched with the learned potential OrbMol-v2. The lowest few of each spin were then relaxed in PBE0-D3(BJ), which also gave the harmonic vibrations. That used x2c-TZVPPall on C and H, and the energies' basis on other atoms.", "energies": "Single points on those structures, each with a search for lower electronic states, in x2c-TZVPPall (quadruple zeta from K on) with added diffuse functions, and with no counterpoise correction. Open shells are unrestricted, and so is a singlet where that lowers it. Each species has the spin that is lowest in ωB97M-V, which is the main method. ωB97M(2) is a double hybrid. Its second-order term can fail badly for a partly filled d shell, above all in the first row.", "CCSD(T)": "On restricted Hartree–Fock orbitals, in x2c-TZVPPall, plus MP2's change on going to x2c-QZVPPall with added diffuse functions. Hf to Hg instead have cc-pwCVTZ-PP and cc-pwCVQZ-PP, with core potentials. The valence is correlated, with any shells just under it, and the rest is frozen. It isn't extrapolated to a complete basis. Where CCSD(T)'s reference wasn't Hartree–Fock's lowest determinant, both runs of MP2 kept that reference, by maximum overlap. ", "thermal_terms": "An ideal gas at 1 bar, of rigid rotors with PBE0-D3(BJ)'s unscaled harmonic vibrations. The entropy of modes under about 100 cm⁻¹ is damped by Grimme's formula. Only one conformer counts, so entropies and free energies of floppy molecules are rough. All the methods share these terms, and the spin–orbit shift.", "charges_and_bond_orders": "Intrinsic charges and spin populations come from the DFT code's own form of intrinsic atomic orbitals, and bond orders are Wiberg–Mayer indices in similar orbitals.", "spin_orbit_coupling": "Its shift is that of self-consistent two-component PBE0, in a triple-zeta basis with spin–orbit core potentials on heavy atoms. A light degenerate radical has its first-order lowering instead, and a free F, Cl or Br atom has its hydride's shift plus that lowering (an atom's from the DFT code's built-in PBE atom)."}, "check_against_measurements": "This reaction counts as unchecked, as the check had too few cases like it. On 30 measured transition metals' bond enthalpies (nearly all to F, Cl or methyl, and none of them to Zr or Hf), ωB97M-V is off by a mean of 18 kJ/mol (4.8%), and passes the marks that were set beforehand.", "check_of_the_search": "Of 139 random reactions that were searched again, with 2.5 times the effort and other random starts, 0 of 263 species and 2 of 32 saddles came out over 4 kJ/mol lower. The largest fall in a barrier was 41 kJ/mol (13%). The reaction enthalpies moved by a mean of 0.1 kJ/mol (0.04%). That leaves out 1 whose repeat hadn't ended.", "doubts": ["PtBr has a degenerate ground state, whose spin–orbit lowering (about 24 kJ/mol to first order) is treated only roughly, and may be missed in part or wholly. Every method shares that error.", "Some of these results are doubtful; see the notes after them."], "products_less_reactants": {"enthalpy_at_298_K_kJ_per_mol": {"ωB97M-V": 264.6, "PBE0-D3(BJ)": 298.8, "r²SCAN-D4": 328.6, "ωB97M(2)": 289.4, "CCSD(T)": 283.3}, "agreement": "The 5 values agree on its sign. They span 64 kJ/mol, or 24% of ωB97M-V's.", "its_parts_kJ_per_mol": {"ωB97M-V electronic energy": 290.3, "spin–orbit shift": -24.0, "PBE0-D3(BJ) zero-point energy": -2.4, "heating to 298 K": 0.7}, "PBE0-D3(BJ)_entropy_at_298_K_J_per_mol_K": 138, "ωB97M-V_Gibbs_energy_at_1_bar_kJ_per_mol": {"298 K": 223, "500 K": 194, "700 K": 164}, "D3(BJ)_dispersion's_part_of_PBE0's_value_kJ_per_mol": 4.9}, "the_broken_bond_in_PBE0-D3(BJ)": {"ligand": "Br", "distances_Å": {"Pt–Br": 2.276}, "bond_order": 0.97, "relaxed_force_constant_N_per_m": 277, "ligand's_intrinsic_charge_e": -0.22, "ligand's_Bader_charge_e": -0.21, "electronic_energy_to_part_the_unrelaxed_fragments_kJ_per_mol": 325, "their_relaxation_afterwards_kJ_per_mol": {"the rest": 0, "the ligand": 0}}, "ceilings_on_the_rate": {"method": "A rough ceiling, as no path was searched: the equilibrium constant, times the rate at which the two products would rejoin if every collision of hard spheres 5 Å across did so, and at most kT/h. A barrier to rejoining, a change of spin or the need to line up makes the real rate lower, perhaps by powers of ten. It's the forward rate alone, in the high-pressure limit, so a small molecule at a reactor's pressure can be far slower, and a surface far faster. The rates aren't checked against measurements, and an error of 10 kJ/mol changes one 8-fold at 300 °C. The methods share their entropies, whose error can be tenfold too, and isn't in the spread.", "200 °C": {"log10_of_the_rate_per_s": {"ωB97M-V": -12.1, "PBE0-D3(BJ)": -15.9, "r²SCAN-D4": -19.2, "ωB97M(2)": -14.9, "CCSD(T)": -14.2}, "spread_across_methods_in_powers_of_ten": 7.1, "in_ωB97M-V": {"set_by": "the products' parting", "ΔH_kJ_per_mol": 264, "log10_of_the_prefactor_of_exp(−ΔH/RT)_per_s": 17.0}}, "300 °C": {"log10_of_the_rate_per_s": {"ωB97M-V": -7.0, "PBE0-D3(BJ)": -10.1, "r²SCAN-D4": -12.9, "ωB97M(2)": -9.3, "CCSD(T)": -8.7}, "spread_across_methods_in_powers_of_ten": 5.8, "in_ωB97M-V": {"set_by": "the products' parting", "ΔH_kJ_per_mol": 263, "log10_of_the_prefactor_of_exp(−ΔH/RT)_per_s": 16.9}}, "400 °C": {"log10_of_the_rate_per_s": {"ωB97M-V": -3.5, "PBE0-D3(BJ)": -6.1, "r²SCAN-D4": -8.4, "ωB97M(2)": -5.4, "CCSD(T)": -4.9}, "spread_across_methods_in_powers_of_ten": 5.0, "in_ωB97M-V": {"set_by": "the products' parting", "ΔH_kJ_per_mol": 262, "log10_of_the_prefactor_of_exp(−ΔH/RT)_per_s": 16.9}}}, "species": [{"species": "PtBr2", "name": "platinum dibromide", "formula": "Br2Pt", "spin": "triplet", "⟨S²⟩_in_ωB97M-V": 2.012, "spins_tried": ["singlet", "triplet"], "electronic_energies_of_other_low_spins_over_this_one_kJ_per_mol": {"broken-symmetry singlet (a mixture of spins, with ⟨S²⟩ = 1.01 in ωB97M-V)": {"ωB97M-V": 25.1, "PBE0-D3(BJ)": 23.0, "r²SCAN-D4": 21.5, "ωB97M(2)": 23.6}}, "starts_relaxed": {"by the learned potential": 18, "by DFT, until clearly higher": 6}, "in_PBE0-D3(BJ)": {"bonds_to_the_centre": [{"ligand": "Br", "count": 2, "distances_Å": {"Pt–Br": 2.276}, "bond_order": 0.97, "relaxed_force_constant_N_per_m": 277, "ligand's_intrinsic_charge_e": -0.22}], "angles_degrees": {"Br–Pt–Br": [180]}, "centre's_charge_e": {"intrinsic": 0.45, "Bader": 0.41}, "centre's_intrinsic_spin_population": 1.2, "dipole_moment_D": 0.0, "highest_filled_level_eV": -8.2, "orbital_gap_eV": 3.15, "zero_point_energy_kJ_per_mol": 4.0, "entropy_at_298_K_J_per_mol_K": 304, "strongest_harmonic_infrared_bands_[cm⁻¹,km/mol]": [[313, 54]], "atoms_Å": "Pt 0.000 0.000 0.000; Br 2.134 -0.176 0.771; Br -2.134 0.176 -0.771"}}, {"species": "PtBr", "name": "platinum monobromide", "formula": "BrPt", "spin": "doublet", "⟨S²⟩_in_ωB97M-V": 0.753, "spins_tried": ["doublet", "quartet"], "starts_relaxed": {"by the learned potential": 14, "by DFT, until clearly higher": 2}, "in_PBE0-D3(BJ)": {"bonds_to_the_centre": [{"ligand": "Br", "count": 1, "distances_Å": {"Pt–Br": 2.266}, "bond_order": 1.18, "relaxed_force_constant_N_per_m": 254, "ligand's_intrinsic_charge_e": -0.21}], "centre's_charge_e": {"intrinsic": 0.21, "Bader": 0.19}, "centre's_intrinsic_spin_population": 0.78, "dipole_moment_D": 2.44, "highest_filled_level_eV": -7.05, "orbital_gap_eV": 2.71, "zero_point_energy_kJ_per_mol": 1.6, "entropy_at_298_K_J_per_mol_K": 268, "strongest_harmonic_infrared_bands_[cm⁻¹,km/mol]": [[276, 10]], "atoms_Å": "Pt 0.000 0.000 0.000; Br -2.239 0.054 -0.348"}}, {"species": "Br", "name": "bromine atom", "formula": "Br", "smiles": "[Br]", "spin": "doublet", "⟨S²⟩_in_ωB97M-V": 0.752}], "notes_on_the_results": {"doubts": ["PtBr2 has a degenerate ground state, whose spin–orbit lowering (about 11 kJ/mol to first order) is treated only roughly, and may be missed in part or wholly. Every method shares that error.", "The DFT code warned of PtBr2 in CCSD(T) (reference not lowest), so that method's value is less sure.", "The DFT code warned of PtBr in ωB97M-V (unstable start), so that method's value is less sure.", "The DFT code warned of PtBr in ωB97M(2) (unstable start), so that method's value is less sure.", "The DFT code warned of PtBr in r²SCAN-D4 (unstable start), so that method's value is less sure.", "The DFT code warned of PtBr in CCSD(T) (reference not lowest), so that method's value is less sure."]}, "run_times": ["search over shapes, conformers and spins, with the learned potential OrbMol-v2, 2 runs (2 to 3 atoms): 9 to 11 s each on 4 vCPUs (AMD EPYC, Intel Xeon).", "PBE0-D3(BJ) relaxations and vibrations, in the DFT code, 3 runs (1 to 3 atoms): 7 to 2,364 s each on 4 vCPUs (AMD EPYC, Intel Xeon).", "single points in four functionals, with PBE0's charges and bond orders, in the DFT code, 4 runs (1 to 3 atoms): 12 to 413 s each on 4 vCPUs (AMD EPYC, Intel Xeon).", "PBE0 single points without and with spin–orbit coupling, in the DFT code, 3 runs (2 to 3 atoms): 3 to 46 s each on 4 vCPUs (AMD EPYC).", "CCSD(T) in a triple-zeta basis, and MP2 in a quadruple-zeta one, in the DFT code, 4 runs (2 to 3 atoms): 71 to 604 s each on 8 vCPUs (AMD EPYC, Intel Xeon).", "CCSD(T) in a triple-zeta basis, and MP2 in a quadruple-zeta one, in the DFT code (1 atoms): 4 s on 4 vCPUs (AMD EPYC).", "PBE0-D3(BJ) single points of the two unrelaxed fragments, in the DFT code (2 atoms): 28 s on 4 vCPUs (AMD EPYC)."]}